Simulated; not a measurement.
{"formula": "Mo3Al", "space_group": "Pm-3n", "property": "relaxed structure and ground state", "method": {"name": "OFR2", "program": "VASP 6.6.1", "in_general": "The crystal is relaxed with density functional theory in VASP, a plane-wave PAW code, using OFR2, a meta-GGA functional that takes the density's Laplacian in place of the orbitals' kinetic energy, with spin. DFT starts from a learned potential's guess (PET-MAD or PET-OMat) where that lies near the starting structure, and from the starting structure too where the guess goes far. A few collinear magnetic orders are tried wherever a moment survives, and the relaxation keeps the starting symmetry unless such an order lowers it. All this is at 0 K, for perfectly ordered crystals, without zero-point energy, spin–orbit coupling, a Hubbard U or long-range dispersion forces. VASP gives the energies, forces and stresses, and our own optimiser moves the atoms and the cell, with the stress corrected for the finite cutoff. In our tests 14 of 17 magnets with up to four atoms gave a result, for 4 to 38 core-hours each, and most larger ones hadn't after three hours on 16 CPUs. Its stress missed its energy's slope by enough to move the volumes of elemental H, Mn and Fe by 4 to 5%, and its forces on Zr were noisy by up to 0.08 eV/Å. Two elements that it doesn't take here converged in it to energies that seem too low by over 0.1 eV per atom, and a compound could do the same.", "caveats": ["In our tests this functional took one or more elements, which it isn't run on, to energies that seem too low by over 0.1 eV per atom. A compound could do the same."]}, "values": {"volume_Å3_per_atom": 14.97, "density_g_per_cm3": 8.73, "formation_energy_eV_per_atom": -0.24, "band_gap_eV": 0.0, "magnetic_order": "none"}, "structure": {"cell": {"a": 4.929}, "sites": [["Mo", "6c", 0.25, 0, 0.5], ["Al", "2a", 0, 0, 0]], "relaxed_in": "OFR2", "starting_structure": "a calculated one from the Materials Project", "before_relaxation": {"space_group": "Pm-3n", "cell": {"a": 4.951}, "sites": [["Mo", "6c", 0.25, 0, 0.5], ["Al", "2a", 0, 0, 0]]}}, "notes_on_the_results": {"notes": ["Relaxed Mo₃Al: space group Pm-3n, 8 atoms in the primitive cell, 14.97 Å³ per atom, 8.73 g/cm³", "Neighbours: Mo has 10 Mo (2 at 2.46 and 8 at 3.02 Å) and 4 Al at 2.76 Å. Al has 12 Mo at 2.76 Å [icosahedron].", "Formation energy: −0.240 eV per atom, from bcc Mo (space group Im-3m) and fcc Al (space group Fm-3m).", "Magnetism: no moments. No lower state came from starting with parallel spins.", "Band gap (OFR2): none, so it is a metal. The density of states at the Fermi level, averaged over about 0.1 eV, is 0.43 per eV per atom."]}, "run_times": {"this_calculation": ["VASP, OFR2 single point, 4 runs (8 atoms): from 1.9 min (256 k-points, light settings) to 3.5 min (256 k-points, spin-polarised, light settings) on 4 vCPUs (AMD EPYC), summing to 10 min.", "The learned potential PET-OMat, finite-difference Hessian to precondition DFT's relaxation (8 atoms): 8 s on 4 vCPUs (Intel Xeon).", "VASP, OFR2 relaxation (8 atoms, 256 k-points, 3 steps): 2.3 min on 16 vCPUs (AMD EPYC).", "VASP, OFR2 single point with band energies (8 atoms, 500 k-points, bands at 44 k-points): 1.9 min on 16 vCPUs (AMD EPYC).", "Together these used 1.8 vCPU-hours."]}}